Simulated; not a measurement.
{"formula": "LiVCl4", "space_group": "P-1", "property": "electric field gradients and quadrupole couplings", "method": {"name": "r²SCAN+U+rVV10 (U = 1 eV on V)", "program": "dft", "known_error": "In our tests on 74 crystals, none a known magnet or with a U, 83 quadrupole couplings lay typically 10% from the measured ones, but small ones can be far off, and in four salts with nearly degenerate d orbitals Fe's Mössbauer splittings were mostly 1.6 to 3 times too large."}, "notes": ["The gradients are for atoms at rest. Vzz is the tensor's principal value of largest size. A coupling is the size of eQVzz/h, for the isotope's tabulated quadrupole moment Q (Stone, IAEA, INDC(NDS)-0833, 2021). A site's number counts its element's sites in the structure's order.", "The gradients are those of the magnetic state, whose order, uneven filling of the orbitals or slight distortion can give a site a gradient or an asymmetry that the structure's symmetry forbids. Where it makes a site's atoms differ, the largest is given. An NQR line leaves out the hyperfine field of that order, which would split it.", "The remaining notes are on the crystal's structure and ground state.", "The crystal's structure is within 0.1 Å of space group C2/m.", "In our tests on five chlorides and bromides, the gap in r²SCAN with a U was up to 1.5 eV too narrow.", "r²SCAN+U+rVV10 can choose the wrong magnetic order, or give one to a crystal that really has none.", "With a U, an order of the d orbitals can distort a crystal far more than it really does."], "caution": "Some of these results are doubtful; see the notes after them.", "values": {"sites": {"Li": {"Vzz_1e21_V_per_m2": 0.072, "asymmetry": 0.42, "isotope": "7Li", "quadrupole_coupling_size_MHz": 0.07, "highest_NQR_line_MHz": 0.036}, "V": {"Vzz_1e21_V_per_m2": -6.63, "asymmetry": 0.93, "isotope": "51V", "quadrupole_coupling_size_MHz": 8.34, "highest_NQR_line_MHz": 1.62}, "Cl1": {"Vzz_1e21_V_per_m2": -8.25, "asymmetry": 0.47, "Vzz_axis": "towards a neighbouring Li", "isotope": "35Cl", "quadrupole_coupling_size_MHz": 16.3, "highest_NQR_line_MHz": 8.45}, "Cl2": {"Vzz_1e21_V_per_m2": 8.13, "asymmetry": 0.56, "Vzz_axis": "towards a neighbouring V", "isotope": "35Cl", "quadrupole_coupling_size_MHz": 16.1, "highest_NQR_line_MHz": 8.44}}}, "structure": {"cell": {"a": 3.543, "b": 6.184, "c": 6.704, "alpha": 62.83, "beta": 75.11, "gamma": 89.81}, "sites": [["Li", "1a", 0, 0, 0], ["V", "1e", 0.5, 0.5, 0], ["Cl", "2i", 0.1246, 0.7707, 0.7583], ["Cl", "2i", 0.3928, 0.7019, 0.2263]], "relaxed_in": "r²SCAN+U+rVV10 (U = 1 eV on V)", "starting_structure": "a calculated one from the Alexandria database"}, "ground_state": {"method": "r²SCAN+U+rVV10", "program": "dft", "energy_above_hull_meV_per_atom": 10, "magnetic_order": "antiferromagnetic"}, "notes_on_the_results": {"notes": ["By Löwdin's projections, Cl1's p orbital along the axis of Vzz holds 1.91 electrons, and the two across it 1.78 each on average; Cl2's p orbital along the axis of Vzz holds 1.75 electrons, and the two across it 1.90 each on average. These counts move charge from anions to cations, so they compare only between sites with like neighbours, and to about 0.03 electron. In our tests an imbalance of under 0.2 electron followed the gradient poorly.", "Where the asymmetry is near 1, Vzz's sign and axis say little.", "The remaining notes are on the crystal's structure and ground state.", "The crystal's relaxation began in space group C2/m with 6 atoms in the primitive cell, and didn't keep that symmetry.", "The electrons with a U may settle in several states, and this is the lowest that a search found in this cell."]}, "run_times": {"this_property": ["r²SCAN+U+rVV10 single point with electric field gradients (12 atoms, 180 k-points, spin-polarised): 32 s on 16 vCPUs (Intel Xeon).", "r²SCAN+U+rVV10 single point (12 atoms, 180 k-points, spin-polarised): 37 s on 16 vCPUs (AMD EPYC).", "Together these used 18 vCPU-minutes."]}}